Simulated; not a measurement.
{"formula": "Ba2PdAl2", "space_group": "R-3m", "property": "relaxed structure and formation energy", "method": {"name": "r²SCAN", "program": "dft", "known_error": "On alloys and other crystals with few anions or none in our tests, it missed measured formation enthalpies by 0.05 eV per atom and volumes by 1.5% on average. Its competing phases and elements may have used any of our builds. Put on one zero, their energies agreed within 0.13 meV per atom in nine of ten, but about one magnetic run in fifty ended in another state."}, "notes": ["The hull is built from a list of measured and predicted phases of these elements, in the same method. Most of those were relaxed by a learned potential and then loosely by DFT, which in a few left the potential's cell as it was.", "In our tests the cohesive energies of 22 transition metals missed by 0.4 eV per atom on average, and a compound carries its elements' errors in proportion.", "The states at the Fermi level are averaged over about 0.1 eV.", "The formation energy is relative to bcc Ba, fcc Pd (ferromagnetic in r²SCAN, unlike the real metal; the moments lower that metal by about 10 meV per Pd atom) and fcc Al.", "Our list of phases has no other structure of this formula, so none was compared."], "caution": "Some of these results are doubtful; see the notes after them.", "structure": {"cell": {"a": 4.359, "c": 30.57}, "sites": [["Ba", "6c", 0, 0, 0.4307], ["Pd", "3a", 0, 0, 0], ["Al", "6c", 0, 0, 0.3151]], "relaxed_in": "r²SCAN", "before_relaxation": {"source": "a calculated one from the Alexandria database", "space_group": "R-3m", "cell": {"a": 4.366, "c": 31.019}, "sites": [["Ba", "6c", 0, 0, 0.4293], ["Pd", "3a", 0, 0, 0], ["Al", "6c", 0, 0, 0.3138]]}}, "values": {"formation_energy_eV_per_atom": -0.495, "energy_above_hull_meV_per_atom": 19, "cohesive_energy_eV_per_atom": 3.57, "band_gap_eV": 0.0, "states_at_fermi_level_per_eV_per_atom": 0.64, "unenhanced_sommerfeld_coefficient_mJ_per_K2_per_mol_of_atoms": 1.5, "density_g_per_cm3": 4.31, "volume_Å3_per_atom": 33.53, "magnetic_order": "antiferromagnetic", "kind_of_order_is_decided_in_this_method": true, "net_moment_μB_per_formula_unit": 0.0, "dimensions_of_bonding": 3, "is_polar": false, "nearest_neighbours_Å": {"Pd–Al": 2.58, "Ba–Al": 3.49}, "neighbours": {"Ba": "4 Al (3 at 3.49 and 1 at 3.53 Å), 3 Pd at 3.90 Å and 7 Ba (1 at 4.24 and 6 at 4.36 Å)", "Pd": "6 Al at 2.58 Å", "Al": "3 Pd at 2.58 Å, 3 Al at 2.75 Å and 4 Ba (3 at 3.49 and 1 at 3.53 Å)"}, "lowest_mixture_of_other_formulas": [{"formula": "BaPdAl2", "space_group": "Cmcm", "share_of_atoms": 0.8, "formation_energy_eV_per_atom": -0.642, "structure_is_by_analogy": true}, {"formula": "Ba", "share_of_atoms": 0.2}], "energy_above_that_mixture_meV_per_atom": 19}, "notes_on_the_results": {"notes": ["DFT reaches this structure both by itself and after a learned potential has taken the relaxation's first steps. No distortion of lower symmetry was looked for, except any that an order of spins or orbitals brings, so the crystal may be unstable against one.", "In a separate calculation of its elastic constants at 0 K, a strain lowered the structure's energy, so it came out mechanically unstable. These values are for it undistorted.", "Only some starts reach its moments, and DFT often gives such a metal moments that the real one lacks, so this one's may not be real."]}, "run_times": {"relaxation_and_ground_state": ["The learned potential PET-MAD, first guess at the structure, which DFT may not use (5 atoms): 10 s on 4 vCPUs (Intel Xeon).", "r²SCAN single point, 12 runs: from 7 s (5 atoms, 242 k-points, light settings) to 35 s (5 atoms, 675 k-points, spin-polarised) on 4 vCPUs (AMD EPYC), summing to 3.5 min.", "r²SCAN single point, 3 runs (10 atoms, spin-polarised): from 16 s (361 k-points) to 18 s (128 k-points, light settings) on 16 vCPUs (AMD EPYC), summing to 51 s.", "r²SCAN relaxation, 5 runs: from 9 s (5 atoms, 675 k-points, 4 steps) to 21 s (5 atoms, 722 k-points, spin-polarised, 4 steps) on 16 vCPUs (AMD EPYC), summing to 76 s.", "r²SCAN relaxation, 2 runs (5 atoms): 13 s (100 k-points, spin-polarised, 4 steps) and 15 s (338 k-points, 5 steps) on 4 vCPUs (AMD EPYC).", "r²SCAN single point with band energies (10 atoms, 361 k-points, bands at 88 k-points, spin-polarised): 26 s on 16 vCPUs (AMD EPYC).", "Together these used 57 vCPU-minutes."]}}